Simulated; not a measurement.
{"property": "local vibrational modes of a defect", "host": "rhombohedral LaAlO₃", "formula": "LaAlO3", "defect": "Ca on a site of La paired with N on a site of O", "symbol": "Ca_La–N_O", "charge": "+4", "space_group_of_the_host": "R-3c", "series": ["Local modes of N on a site of O paired with another defect, in rhombohedral LaAlO₃", "Local modes of Ca_La–N_O in rhombohedral LaAlO₃, by charge", "Local modes of Ca_La–N_O(+4) across hosts"], "method": "Every value is calculated by DFT, and not measured, in the plane-wave PAW program VASP 6.6.1, and is in the meta-GGA r²SCAN unless it's under another method's name. The cell has 160 sites, on the lattice of r²SCAN in our DFT code, with one mean-value k-point, a cutoff of 500 eV and the PAW files Al, Ca_sv_GW, La_GW, N_GW_new and O_GW_new. Its charge has a uniform background, and its forces no correction for that. Each run began with a rough one in PBEsol, from neutral atoms, whose mismatch in charge can set off a BRMIX warning there. The form and spin that it starts from were the lowest at this charge in HSE06, in a search of many sites, shapes and spins in our DFT code, on an earlier build, in which this charge is stable for some Fermi levels. That leaves out states whose carrier spreads into the host's bands. Such a search misses a lower form in about 4% of cases. r²SCAN relaxed that start, and moved the light atom (N#1) by ±0.02 Å along three axes. The other force constants began as the perfect supercell's in r²SCAN, with guessed springs for new bonds. Those that a local mode needs were then calculated, by further moves along it, until at least 95% of it lay along calculated moves. That analysis is by our own code. To compare methods, the GGAs PBEsol and RPBE were each set to relax the defect in that cell, and to move it there along the highest of those modes, up to three (only the highest of a degenerate set), allowing for a small change in their shape. All keep that one lattice. Each method's own would change its values. There is no dispersion term, spin–orbit coupling, temperature or zero-point expansion of the lattice.", "lab_check": "For modes of heavier atoms, r²SCAN passed a check against 45 measured lines in semiconductors, with none in an oxide. It found no mode for one. Its harmonic values of the rest were 2.0% off on average and 9% at worst, and its changes between defects in one host were 8% off, with the right sign in 269 of the 270 that were over 3%. HSE06 was about 2% off, and PBEsol and RPBE 3 to 4% too low. Over both H and heavier atoms, 45 isotope shifts were 4.6% off. Most of the measured lines were read in abstracts, reviews and tables, and no mode in a gap of the host's bands was among them.", "known_error": "Most defects' modes in such crystals differ by under 3% between this cell and a smaller one. But among those for which the smaller was given up, as here, they differed by up to 15%, and no cell larger than this one was tried. Harder PAW files at 950 eV changed 115 defects' modes by 0.5% on average and 7% at most. Moving every atom changed three defects' by at most 0.2%. A mode near a band's edge can count as local in one cell and not in another, and one can be missed if it's weakly localised, above all in a gap, or if it lies mostly on a displaced neighbour. Under 1,000 cm⁻¹ HSE06's values, which come from its forces, are now and then rough. ", "definitions": "A local mode here lies outside the perfect crystal's phonon bands (over 1% above their top, or in a gap and 2.5% clear of them), and has at least 30% of its kinetic energy on the light atoms and their neighbours. The defect's other atoms may have modes of their own, which are given apart, and only where they were calculated and lie over 2% above the bands. The point group is that of the atoms within about 3 Å of the defect, to 0.05 Å. Modes that it makes degenerate are given as one, at their mean, since the cell's shape and its k-points can split them, and can lower the point group too. Wavenumbers are harmonic unless they're called anharmonic, and are for each element's commonest isotope. Whether a mode shows in infrared absorption or Raman scattering isn't calculated. A light atom's force constants and own wavenumbers are with every other atom held, along its three principal axes, and aren't lines of a spectrum. Its quartiles are those of the wavenumbers among which its kinetic energy along that axis is shared once all atoms move. Inside the host's bands these are rough, since they rest mostly on the perfect crystal's force constants, and are no sharp lines. A small v is a vacancy.", "notes": ["In the search this charge was not stable in r²SCAN, so it may not occur in equilibrium.", "In the search r²SCAN preferred a somewhat different structure, so in r²SCAN this one may be metastable.", "In the run with a net spin of 2 μB the energy stopped changing before the density was self-consistent, so that energy is rough.", "A smaller cell, of 80 sites, was tried first and given up. A light atom's bond came out 2.9% off the search's.", "In a cell of 80 sites with one k-point its structure, its electrons or its highest mode changed, so the methods aren't compared there, and HSE06 wasn't run.", "Its values may then still depend on the cell's size and the k-points."], "structure_in_r²SCAN": {"shape": "One N lies between the sites, with 3 O at 1.41 to 1.44 Å, 1 Al at 2.18 Å, 1 Ca at 2.20 Å and 1 La at 3.01 Å. One Ca lies 0.63 Å from a 12-fold site of La, with 1 N at 2.20 Å, 8 O at 2.22 to 2.70 Å and 1 Al at 2.80 Å. A 6-fold site of O is empty, 2.72 Å from the N and 3.04 Å from the Ca. Those two atoms are 2.20 Å apart.", "point_group": "C1", "atoms_Å": {"N#1": "0.000 0.000 0.000", "O#2": "-1.253 -0.552 -0.340", "O#3": "-0.132 1.382 -0.268", "O#4": "0.002 -0.020 1.440", "Al#5": "-1.579 1.033 1.092", "Ca#6": "1.942 -1.039 -0.044", "La#7": "-1.376 0.926 -2.510", "O#8": "-2.567 0.043 2.148", "O#9": "-2.779 1.705 0.008"}, "largest_force_left_eV/Å": 0.006}, "electrons_in_r²SCAN": {"net_spin_μB": 0, "least_gap_within_one_spin_at_the_k_point_eV": 3.96, "energies_of_other_net_spins_above_it_unrelaxed_eV": {"2 μB": 3.94}}, "top_of_the_host's_phonon_bands_in_r²SCAN": "767 cm⁻¹, from the force constants of a perfect cell of 160 sites. Those lack the long-range field of the longest longitudinal optical waves, which may lie higher, or in a gap. Without that field a gap among the optical bands can also close, and a mode in it then isn't listed.", "local_modes": [{"r²SCAN_wavenumber_cm⁻¹": 1096, "degeneracy": 1, "lies": "43% above the host's phonon bands", "shares_of_its_kinetic_energy": {"N#1": 0.76, "O#2": 0.09, "O#3": 0.08, "O#4": 0.04}, "moves_for_a_longest_of_1": {"N#1": "-0.85 0.47 0.23", "O#2": "0.32 -0.01 0.01", "O#3": "0.17 -0.26 -0.01", "O#4": "0.12 -0.06 -0.16", "Al#5": "0.04 -0.03 -0.05", "Ca#6": "0.07 -0.04 0.00"}, "changes_of_bonds_with_those_moves": {"N#1–O#2": -0.8, "N#1–O#3": -0.77, "N#1–O#4": -0.39, "N#1–Al#5": -1.02, "N#1–Ca#6": 1.06, "N#1–La#7": -0.34}, "direction_of_N#1's_move": "77° from the c axis", "isotopes_in_r²SCAN": [{"change": "¹⁵N in place of ¹⁴N at N#1", "wavenumber_cm⁻¹": 1068, "shift_cm⁻¹": -28.0}], "by_method_cm⁻¹": {"r²SCAN": 1096, "PBEsol": 1070, "RPBE": 1068}, "methods'_range_as_%_of_their_mean": 2.6}, {"r²SCAN_wavenumber_cm⁻¹": 838, "degeneracy": 1, "lies": "9% above the host's phonon bands", "motion": "It's mostly a motion of other atoms, with under a tenth of its kinetic energy on N#1.", "shares_of_its_kinetic_energy": {"O#8": 0.37, "Al#5": 0.17, "O#9": 0.1, "N#1": 0.08, "O#2": 0.03}, "moves_for_a_longest_of_1": {"N#1": "0.22 0.42 -0.15", "O#2": "-0.23 -0.19 -0.04", "O#3": "0.02 -0.18 -0.01", "O#4": "0.05 -0.14 0.16", "Al#5": "0.05 0.28 -0.45", "O#8": "-0.62 -0.54 0.57", "O#9": "0.33 -0.22 0.34"}, "changes_of_bonds_with_those_moves": {"N#1–O#2": 0.61, "N#1–O#3": -0.6, "N#1–O#4": 0.32, "N#1–La#7": -0.16}, "isotopes_in_r²SCAN": [{"change": "¹⁵N in place of ¹⁴N at N#1", "wavenumber_cm⁻¹": 836, "shift_cm⁻¹": -1.8}, {"change": "¹⁸O in place of ¹⁶O at O#8", "no_value": "It then mixes with other modes, or no longer counts as local."}], "by_method_cm⁻¹": {"r²SCAN": 838, "PBEsol": 814, "RPBE": 822}, "methods'_range_as_%_of_their_mean": 2.9}, {"r²SCAN_wavenumber_cm⁻¹": 804, "degeneracy": 1, "lies": "5% above the host's phonon bands, but so near them that the longest longitudinal optical waves, which the cell lacks, may reach it", "shares_of_its_kinetic_energy": {"N#1": 0.33, "O#8": 0.13, "O#3": 0.1, "O#2": 0.08, "O#4": 0.02}, "moves_for_a_longest_of_1": {"N#1": "-0.43 -0.88 0.17", "O#2": "0.37 0.25 -0.05", "O#3": "-0.02 0.52 -0.05", "O#4": "0.16 0.18 -0.09", "Al#5": "0.04 0.06 -0.05", "O#8": "-0.38 -0.26 0.36", "O#9": "0.09 0.04 0.02"}, "changes_of_bonds_with_those_moves": {"N#1–O#2": -1.11, "N#1–O#3": 1.38, "N#1–O#4": -0.27, "N#1–La#7": 0.22}, "direction_of_N#1's_move": "80° from the c axis", "isotopes_in_r²SCAN": [{"change": "¹⁵N in place of ¹⁴N at N#1", "wavenumber_cm⁻¹": 794, "shift_cm⁻¹": -9.2}], "by_method_cm⁻¹": {"r²SCAN": 804, "PBEsol": 785, "RPBE": 780}, "methods'_range_as_%_of_their_mean": 3.0}], "modes_above_the_bands_on_the_defect's_other_atoms": [{"r²SCAN_wavenumber_cm⁻¹": 855, "atom_with_the_largest_share": "O (48%), 3.3 Å from the nearest light atom, with Al at 1.75 Å, Al at 1.88 Å, La at 2.56 Å and La at 2.75 Å"}, {"r²SCAN_wavenumber_cm⁻¹": 848, "atom_with_the_largest_share": "O (51%), 3.3 Å from the nearest light atom, with Al at 1.74 Å, Al at 1.88 Å, La at 2.57 Å and La at 2.72 Å"}, {"r²SCAN_wavenumber_cm⁻¹": 825, "atom_with_the_largest_share": "O (43%), 4.0 Å from the nearest light atom, with Al at 1.76 Å, Al at 1.92 Å, La at 2.68 Å, La at 2.71 Å and La at 2.75 Å"}, {"r²SCAN_wavenumber_cm⁻¹": 814, "atom_with_the_largest_share": "O (48%), 5.4 Å from the nearest light atom, with Al at 1.78 Å, Al at 1.88 Å, La at 2.54 Å, La at 2.68 Å and La at 2.75 Å"}, {"r²SCAN_wavenumber_cm⁻¹": 789, "atom_with_the_largest_share": "O (34%), 5.3 Å from the nearest light atom, with Al at 1.81 Å, Al at 1.88 Å, La at 2.49 Å, La at 2.70 Å and La at 2.73 Å"}], "light_atoms_in_r²SCAN": [{"atom": "N#1", "neighbours_Å": {"O#2": 1.411, "O#3": 1.414, "O#4": 1.44, "Al#5": 2.18, "Ca#6": 2.203, "La#7": 3.009}, "principal_axes": [{"axis": "-0.85 0.48 0.24", "force_constant_eV/Å²": 49.6, "own_wavenumber_cm⁻¹": 982, "quartiles_cm⁻¹": [1100, 1100, 1100]}, {"axis": "0.41 0.87 -0.28", "force_constant_eV/Å²": 21.3, "own_wavenumber_cm⁻¹": 643, "quartiles_cm⁻¹": [340, 750, 800]}, {"axis": "0.34 0.14 0.93", "force_constant_eV/Å²": 20.3, "own_wavenumber_cm⁻¹": 628, "quartiles_cm⁻¹": [320, 730, 760]}]}], "bonds_by_method_Å": {"mean from N#1 to O#2, O#3 and O#4": {"r²SCAN": 1.422, "PBEsol": 1.42, "RPBE": 1.433}}, "host_crystal": {"primitive_cell_Å": ["-2.6844 1.5498 4.3704", "-2.6844 -1.5498 -4.3704", "0.0000 -3.0997 4.3704"], "supercell_matrices": {"160 sites": [[-1, 1, -1], [-1, 1, 3], [3, 1, -1]]}}, "run_times": ["r²SCAN relaxation, force constants and local modes, in VASP, in the small cell, begun again by direct minimisation as density mixing had failed (80 atoms): 39,482 s on 16 vCPUs (AMD EPYC).", "r²SCAN relaxation, force constants and local modes, in VASP, in the main cell (160 atoms): 35,283 s on 16 vCPUs (AMD EPYC).", "r²SCAN relaxation and displacements, in VASP, in the small cell (80 atoms): 5,632 s on 16 vCPUs (AMD EPYC).", "PBEsol relaxation and displacements, in VASP, in the main cell, begun again by direct minimisation as density mixing had failed (160 atoms): 11,154 s on 16 vCPUs (Intel Xeon).", "RPBE relaxation and displacements, in VASP, in the main cell, begun again by direct minimisation as density mixing had failed (160 atoms): 9,035 s on 16 vCPUs (Intel Xeon).", "r²SCAN single point at another spin, in VASP, in the main cell (160 atoms): 1,430 s on 32 vCPUs (AMD EPYC)."]}